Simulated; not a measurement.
{"material": "amorphous SiO₂/largely crystalline HfO₂ with an oxide layer of 50% Ta and 50% Tl", "family": "dipole layers between amorphous silica and largely crystalline hafnia", "design": {"dopant": "Tl", "codopant": "Ta", "share": 50}, "added_cations_1e14_per_cm2": {"Ta": 3.63, "Tl": 3.63}, "method": "Learned potentials made this structure. NEP89 quenched the two films, and PET-MAD relaxed them, and then, with every mass set to 25 u, melted the middle of the stack at 5000 K, held it at 3200 K for 4.5 ps, cooled it to 1400 K in 9 ps and then to 100 K, and relaxed it. r²SCAN at 500 eV (PAW, Γ point, dipole correction) then relaxed it for up to 12 steps, towards 0.12 eV/Å. Atoms tagged 0 stayed where the potentials put them, and those tagged 2 moved as one body. The undoped stacks' and crystalline oxides' values were calculated beforehand in the DFT code, with the same PAW files. A threshold shift is the vacuum step of a blank, which is the same stack with a layer of HfO₂, less this stack's.", "check_against_measurements": "This method missed its check: for six elements, differences between mean shifts were 0.32 V off, where 0.25 was allowed and predicting no change gives 0.44. That supports a large change's direction, and not its size. The other quantities are unchecked. No measured shift was compared for Tl.", "limits": "There is no silicon channel, gate metal or fixed charge, and the layer was put at the interface by hand. The potentials have no explicit long-range electrostatics. PET-MAD's energies favour large dipoles more than r²SCAN's do, so it probably exaggerates differences between layers. The slab's free faces can set its gap. The melt's height is fixed by an assumed volume for each oxide, which the added thickness mostly repeats.", "note": "This is one small glass. Its step scatters from glass to glass by 0.6 to 1.2 V, depending on the layer, so only the mean of many is a prediction. A state's shares are as the DFT code divides it among the atoms, and another division would give other shares.", "zero_of_the_shifts": "The blank only adds HfO₂ to HfO₂, which should shift nothing, yet its vacuum step lies 0.26 ± 0.05 V from that of the stack with no layer, for an unknown cause. So the zero of these shifts is unsure by about that much, and those from the blank were mostly more negative than the measured ones.", "threshold_shift_of_all_cells_V": {"mean": -0.627, "standard_error": 0.073, "cells": 128, "mean_from_the_stack_with_no_layer": -0.362}, "r2SCAN": {"vacuum_step_hafnia_less_silica_eV": -1.843, "slab_gap_eV": 3.406, "highest_filled_state_shares": {"O": 0.6, "Si": 0.02, "Hf": 0.0, "Tl": 0.35, "Ta": 0.03}, "lowest_empty_state_shares": {"O": 0.35, "Si": 0.0, "Hf": 0.07, "Tl": 0.34, "Ta": 0.23}, "threshold_shift_V": -0.085, "largest_force_left_eV_per_angstrom": 0.088, "dopants": {"Ta": {"effective_coordination_number": 4.51, "oxygen_bond_angstrom": 1.908, "share_of_its_oxygens_on_Si": 0.06, "share_of_its_oxygens_on_Hf": 0.78}, "Tl": {"effective_coordination_number": 3.37, "oxygen_bond_angstrom": 2.646, "share_of_its_oxygens_on_Si": 0.43, "share_of_its_oxygens_on_Hf": 0.64}}, "Si_O_Si_bridges": 45, "oxygens_on_one_Si": 6, "O_O_bonds": 0}, "structure_from_the_learned_potentials": {"cell_angstrom": [10.5, 10.5, 29.0], "elements": "O O O O Si O O Si Si Si O O Si O O O O Si Si O O O O O Si Si O Si O O O O O Si Si Si O Si Si Si Si O O O O O O Si O O O O O O O O O O Si Si Si O O Si O O Si O O O Si O O O O O Hf O O Hf O O O O Hf O O O O O O O Hf O Hf O Hf O O Hf O O Hf Hf Hf Hf O Hf Hf O O Hf O O Hf O O O O O O Hf Hf O Hf O O O O O Hf Hf Hf O O Hf O Hf O O Hf O O O O O O O O Tl Tl O Tl Ta Tl O Ta O O O O Ta Ta O", "tags": "10110100000110001001000101100101011111111000110110010101111011101001000121111222212212211111221112221112111221121212212121112112121222221221122211111111111111111111", "positions_angstrom": [[2.031, 6.551, 10.327], [8.428, 9.501, 7.184], [1.271, 2.67, 9.332], [1.427, 5.892, 12.859], [6.46, 1.243, 5.707], [10.45, 3.795, 13.831], [7.334, 5.438, 5.424], [0.918, 10.482, 6.221], [5.293, 10.36, 7.952], [8.407, 6.592, 5.882], [3.147, 2.494, 5.79], [5.554, 4.857, 12.562], [7.132, 8.166, 10.977], [2.041, 4.934, 5.76], [6.105, 4.55, 7.674], [6.341, 0.931, 7.3], [5.091, 10.37, 9.527], [0.314, 2.493, 8.034], [7.405, 8.448, 7.879], [1.789, 9.619, 9.943], [0.814, 1.424, 6.944], [8.409, 8.034, 5.052], [5.873, 8.886, 7.49], [4.629, 5.125, 9.969], [0.693, 5.272, 6.628], [5.091, 10.366, 11.136], [5.502, 1.361, 11.637], [3.574, 0.929, 5.835], [9.287, 2.164, 8.427], [5.475, 2.78, 9.44], [3.861, 0.274, 7.311], [3.656, 10.034, 11.739], [2.281, 0.068, 5.323], [0.486, 9.302, 9.029], [2.268, 6.865, 11.897], [1.372, 4.33, 13.289], [7.236, 3.391, 11.431], [0.728, 6.334, 9.415], [9.156, 1.345, 9.821], [7.076, 4.298, 12.777], [2.043, 9.787, 11.551], [7.872, 6.982, 7.375], [10.147, 10.115, 5.273], [5.003, 0.852, 5.037], [6.17, 9.293, 11.642], [10.437, 7.787, 9.389], [0.218, 3.897, 7.293], [6.441, 2.245, 10.638], [1.296, 0.449, 12.321], [9.927, 5.966, 5.857], [1.153, 6.205, 7.856], [6.3, 6.787, 10.947], [7.592, 0.254, 5.047], [1.771, 8.345, 12.26], [3.555, 4.084, 7.801], [7.588, 1.188, 10.141], [3.869, 6.691, 12.037], [7.427, 3.517, 14.162], [0.556, 3.43, 10.603], [6.264, 4.364, 6.042], [5.063, 5.845, 11.364], [9.887, 10.41, 9.569], [0.071, 4.936, 10.05], [4.898, 4.13, 8.714], [9.839, 2.363, 10.935], [6.743, 2.852, 5.592], [3.355, 4.049, 6.175], [1.586, 3.541, 11.853], [0.94, 9.397, 7.425], [4.732, 4.597, 5.487], [8.635, 9.6, 5.574], [7.548, 8.546, 9.474], [4.498, 9.595, 22.147], [6.945, 6.625, 14.966], [8.414, 2.297, 18.306], [5.859, 4.285, 20.259], [1.819, 2.625, 19.729], [7.267, 0.848, 23.907], [1.969, 9.593, 21.941], [0.727, 2.595, 23.53], [7.266, 7.851, 23.919], [5.432, 6.056, 18.657], [7.266, 4.344, 23.913], [4.823, 4.349, 23.956], [2.343, 4.956, 16.333], [4.823, 7.843, 23.958], [4.502, 2.597, 22.142], [8.255, 7.781, 20.314], [0.582, 4.218, 19.919], [8.348, 4.449, 19.937], [3.158, 4.17, 20.318], [10.204, 6.065, 18.604], [5.972, 2.596, 23.536], [9.745, 9.594, 22.15], [4.428, 4.289, 18.693], [8.247, 4.506, 16.681], [6.92, 2.58, 19.754], [4.825, 0.848, 23.958], [7.218, 6.104, 21.958], [5.97, 9.595, 23.539], [8.405, 0.898, 20.377], [3.005, 7.906, 20.322], [9.068, 4.765, 14.836], [0.721, 6.096, 23.532], [9.409, 7.933, 18.454], [1.759, 9.681, 19.82], [2.781, 3.356, 17.863], [3.384, 7.845, 22.427], [5.966, 6.096, 23.539], [8.17, 5.474, 12.952], [2.214, 6.964, 15.961], [8.631, 7.847, 22.44], [2.998, 0.851, 20.098], [7.216, 9.597, 21.954], [7.071, 6.017, 19.885], [4.501, 6.097, 22.139], [10.079, 4.349, 23.96], [0.348, 2.31, 18.206], [2.02, 7.848, 23.905], [5.903, 0.815, 19.731], [9.747, 6.099, 22.146], [1.355, 6.103, 19.878], [6.987, 9.715, 19.921], [0.482, 8.012, 19.857], [3.387, 4.346, 22.424], [4.701, 5.074, 16.533], [5.636, 8.322, 19.692], [1.973, 2.598, 21.941], [7.648, 6.808, 17.951], [2.02, 4.342, 23.898], [4.115, 7.676, 18.619], [3.388, 0.846, 22.424], [8.634, 4.348, 22.439], [10.08, 0.847, 23.959], [9.749, 2.599, 22.146], [0.725, 9.593, 23.531], [2.77, 6.026, 18.41], [8.637, 0.847, 22.436], [2.02, 0.843, 23.895], [5.698, 2.887, 18.138], [9.688, 4.121, 18.116], [1.97, 6.102, 21.945], [10.078, 7.844, 23.963], [7.222, 2.601, 21.952], [5.184, 7.856, 16.805], [9.724, 6.649, 14.585], [0.446, 10.004, 18.153], [0.473, 0.859, 20.277], [10.186, 8.102, 16.65], [6.988, 1.894, 15.914], [4.247, 0.91, 17.548], [8.39, 8.034, 11.964], [2.986, 1.183, 13.965], [8.294, 7.546, 13.838], [9.84, 0.674, 13.761], [8.377, 9.81, 18.416], [6.173, 6.332, 16.647], [2.739, 9.053, 17.986], [8.301, 9.166, 14.557], [2.449, 4.148, 14.499], [0.406, 4.555, 16.488], [9.702, 0.856, 18.849], [1.458, 8.617, 16.48], [1.638, 9.868, 15.23]]}, "structure_after_r2SCAN": {"cell_angstrom": [10.5, 10.5, 29.0], "elements": "O O O O Si O O Si Si Si O O Si O O O O Si Si O O O O O Si Si O Si O O O O O Si Si Si O Si Si Si Si O O O O O O Si O O O O O O O O O O Si Si Si O O Si O O Si O O O Si O O O O O Hf O O Hf O O O O Hf O O O O O O O Hf O Hf O Hf O O Hf O O Hf Hf Hf Hf O Hf Hf O O Hf O O Hf O O O O O O Hf Hf O Hf O O O O O Hf Hf Hf O O Hf O Hf O O Hf O O O O O O O O Tl Tl O Tl Ta Tl O Ta O O O O Ta Ta O", "tags": "10110100000110001001000101100101011111111000110110010101111011101001000121111222212212211111221112221112111221121212212121112112121222221221122211111111111111111111", "positions_angstrom": [[2.012, 6.592, 10.309], [8.428, 9.501, 7.184], [1.268, 2.682, 9.333], [1.35, 5.97, 12.825], [6.46, 1.243, 5.707], [10.328, 3.893, 13.714], [7.334, 5.438, 5.424], [0.918, 10.482, 6.221], [5.293, 10.36, 7.952], [8.407, 6.592, 5.882], [3.147, 2.494, 5.79], [5.448, 4.828, 12.527], [7.098, 8.171, 10.965], [2.041, 4.934, 5.76], [6.105, 4.55, 7.674], [6.341, 0.931, 7.3], [5.094, 10.383, 9.528], [0.314, 2.493, 8.034], [7.405, 8.448, 7.879], [1.794, 9.639, 9.917], [0.814, 1.424, 6.944], [8.409, 8.034, 5.052], [5.873, 8.886, 7.49], [4.598, 5.139, 9.949], [0.693, 5.272, 6.628], [5.084, 10.393, 11.133], [5.519, 1.38, 11.639], [3.574, 0.929, 5.835], [9.287, 2.164, 8.427], [5.458, 2.775, 9.433], [3.861, 0.274, 7.311], [3.64, 10.099, 11.735], [2.281, 0.068, 5.323], [0.48, 9.312, 9.022], [2.232, 6.922, 11.874], [1.273, 4.407, 13.236], [7.215, 3.449, 11.382], [0.71, 6.354, 9.403], [9.156, 1.351, 9.818], [6.979, 4.308, 12.745], [2.032, 9.842, 11.518], [7.872, 6.982, 7.375], [10.147, 10.115, 5.273], [5.003, 0.852, 5.037], [6.137, 9.295, 11.645], [10.418, 7.803, 9.377], [0.218, 3.897, 7.293], [6.442, 2.262, 10.62], [1.27, 0.517, 12.254], [9.927, 5.966, 5.857], [1.153, 6.205, 7.856], [6.253, 6.799, 10.954], [7.592, 0.254, 5.047], [1.763, 8.409, 12.24], [3.555, 4.084, 7.801], [7.59, 1.201, 10.146], [3.829, 6.722, 12.032], [7.358, 3.489, 14.098], [0.538, 3.455, 10.584], [6.264, 4.364, 6.042], [5.005, 5.859, 11.344], [9.881, 10.416, 9.572], [0.053, 4.958, 10.036], [4.898, 4.13, 8.714], [9.83, 2.382, 10.927], [6.743, 2.852, 5.592], [3.355, 4.049, 6.175], [1.568, 3.592, 11.836], [0.94, 9.397, 7.425], [4.732, 4.597, 5.487], [8.635, 9.6, 5.574], [7.539, 8.549, 9.474], [4.09, 9.756, 22.049], [6.597, 6.884, 14.879], [8.082, 2.459, 18.211], [5.505, 4.46, 20.179], [1.477, 2.793, 19.622], [6.859, 1.01, 23.809], [1.561, 9.754, 21.843], [0.319, 2.756, 23.432], [6.859, 8.012, 23.821], [5.073, 6.268, 18.591], [6.858, 4.505, 23.815], [4.416, 4.51, 23.858], [2.069, 5.12, 16.271], [4.415, 8.004, 23.86], [4.094, 2.758, 22.044], [7.838, 7.95, 20.214], [0.239, 4.375, 19.815], [7.997, 4.603, 19.855], [2.803, 4.328, 20.231], [9.846, 6.223, 18.517], [5.564, 2.757, 23.438], [9.337, 9.756, 22.052], [4.097, 4.479, 18.623], [7.992, 4.659, 16.588], [6.573, 2.757, 19.642], [4.417, 1.009, 23.86], [6.81, 6.265, 21.86], [5.562, 9.756, 23.441], [8.029, 1.066, 20.278], [2.609, 8.047, 20.212], [8.953, 4.816, 14.798], [0.314, 6.257, 23.434], [9.047, 8.092, 18.366], [1.386, 9.837, 19.721], [2.464, 3.517, 17.786], [2.976, 8.007, 22.329], [5.558, 6.258, 23.441], [7.981, 5.549, 12.993], [1.892, 7.134, 15.906], [8.223, 8.008, 22.342], [2.616, 1.008, 20.006], [6.808, 9.758, 21.856], [6.73, 6.157, 19.786], [4.093, 6.259, 22.041], [9.671, 4.51, 23.862], [0.024, 2.445, 18.109], [1.612, 8.01, 23.807], [5.543, 1.016, 19.622], [9.339, 6.26, 22.048], [0.989, 6.278, 19.782], [6.607, 9.897, 19.816], [0.086, 8.186, 19.784], [2.979, 4.508, 22.326], [4.341, 5.286, 16.468], [5.184, 8.622, 19.523], [1.566, 2.759, 21.843], [7.291, 6.968, 17.846], [1.612, 4.504, 23.8], [3.726, 7.853, 18.483], [2.981, 1.007, 22.326], [8.227, 4.509, 22.341], [9.672, 1.008, 23.861], [9.341, 2.76, 22.048], [0.317, 9.754, 23.433], [2.405, 6.166, 18.323], [8.229, 1.008, 22.338], [1.612, 1.005, 23.797], [5.377, 3.097, 18.03], [9.372, 4.265, 18.019], [1.563, 6.263, 21.847], [9.67, 8.005, 23.865], [6.814, 2.763, 21.854], [4.826, 8.06, 16.7], [9.511, 6.728, 14.603], [0.085, 10.162, 18.051], [0.086, 1.004, 20.204], [9.839, 8.258, 16.583], [6.712, 1.86, 15.738], [3.953, 1.085, 17.507], [8.35, 8.056, 11.962], [2.906, 1.278, 13.89], [8.103, 7.647, 13.836], [9.773, 0.781, 13.663], [8.015, 9.972, 18.325], [5.823, 6.546, 16.545], [2.362, 9.232, 17.881], [8.179, 9.29, 14.493], [2.291, 4.226, 14.49], [0.122, 4.658, 16.39], [9.347, 1.012, 18.767], [1.1, 8.791, 16.379], [1.272, 10.029, 15.114]]}, "run_times": ["melt and quench of 2 cells with the learned potential PET-MAD, 64 runs (164 atoms): 2,117 to 5,622 s each on 4 vCPUs (AMD EPYC, Intel Xeon).", "r²SCAN relaxation, 128 runs (164 atoms): 115 to 777 s each on 16 vCPUs (AMD EPYC, Intel Xeon).", "HSE06 single point, 4 runs (164 atoms): 643 to 810 s each on 16 vCPUs (AMD EPYC)."]}